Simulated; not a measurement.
{"formula": "Cr2(SO4)3", "space_group": "R-3", "property": "relaxed structure and ground state", "method": {"name": "PBE", "program": "VASP 6.6.1", "in_general": "The crystal is relaxed with density functional theory in VASP, a plane-wave PAW code, using PBE, a GGA functional, with spin. DFT starts from a learned potential's guess (PET-MAD or PET-OMat) where that lies near the starting structure, and from the starting structure too where the guess goes far. A few collinear magnetic orders are tried wherever a moment survives, and the relaxation keeps the starting symmetry unless such an order lowers it. All this is at 0 K, for perfectly ordered crystals, without zero-point energy, spin–orbit coupling, a Hubbard U or long-range dispersion forces. VASP gives the energies, forces and stresses, and our own optimiser moves the atoms and the cell, with the stress corrected for the finite cutoff."}, "values": {"volume_Å3_per_atom": 12.85, "density_g_per_cm3": 2.98, "formation_energy_eV_per_atom": -1.48, "band_gap_eV": 1.83, "least_direct_gap_eV": 1.86, "magnetic_order": "antiferromagnetic", "net_spin_moment_μB_per_formula_unit": 0.0, "largest_atomic_spin_moment_μB": 2.38}, "structure": {"cell": {"a": 8.241, "c": 22.28}, "sites": [["Cr", "6c", 0, 0, 0.1445], ["Cr", "6c", 0, 0, 0.3482], ["S", "18f", 0.002, 0.2904, 0.7495], ["O", "18f", 0.011, 0.8039, 0.1925], ["O", "18f", 0.0329, 0.2041, 0.0893], ["O", "18f", 0.0838, 0.2257, 0.7015], ["O", "18f", 0.0828, 0.2265, 0.4006]], "relaxed_in": "PBE", "starting_structure": "a measured one from the Crystallography Open Database", "before_relaxation": {"space_group": "R-3", "cell": {"a": 8.124, "c": 21.944}, "sites": [["Cr", "6c", 0, 0, 0.1439], ["Cr", "6c", 0, 0, 0.3492], ["S", "18f", 0.0023, 0.2908, 0.7493], ["O", "18f", 0.0073, 0.8036, 0.1927], ["O", "18f", 0.0349, 0.2049, 0.0891], ["O", "18f", 0.0824, 0.2252, 0.7009], ["O", "18f", 0.0849, 0.2271, 0.4008]]}}, "measured": ["Measured at an unlisted temperature: a = 8.124 Å and c = 21.944 Å (Zeitschrift für Kristallographie 204, 57, 1993; COD 9011500). The relaxed volume is 4.5% larger. In the measured cell, the relaxed fractional coordinates put every atom within 0.03 Å of its measured place."], "notes_on_the_results": {"notes": ["Relaxed Cr₂(SO₄)₃: space group R-3, 34 atoms in the primitive cell, 12.85 Å³ per atom, 2.98 g/cm³", "Neighbours: Cr1 and Cr2 have 6 O at 1.97 to 2.01 Å [CrO₆ octahedron, angles 84 to 97°]. S has 4 O (3 at 1.48 and 1 at 1.50 Å). O1, O2, O3 and O4 have 1 S at 1.48 to 1.50 Å and 1 Cr at 1.97 to 2.01 Å (S–O–Cr 137 to 151°).", "Formation energy: −1.480 eV per atom, from antiferromagnetic bcc Cr (space group Im-3m), orthorhombic S₈ (space group Fddd) and O₂ molecules.", "Magnetism: antiferromagnetic, with no net moment. Spins are opposed in all of the Cr1–Cr2 pairs at 4.54 Å and in all of the Cr2–Cr2 pairs at 4.80 Å. The spins form alternating (012) layers, 2.5 to 3.6 Å apart. The moments within atomic spheres, whose radii are about 0.4 of each atom's shortest bond and so grow with it, are Cr1 ±2.36, Cr2 ±2.38 μB.", "This is the lowest state found from 14 collinear starts. On the structure relaxed from parallel spins, rougher runs with fewer k-points give the states these energies in meV per Cr, by the share of pairs that are opposed: this order (all of Cr1–Cr2 at 4.54 Å, all of Cr2–Cr2 at 4.80 Å and all of Cr1–Cr1 at 4.86 Å), −5.3; all of Cr1–Cr2 at 4.54 Å, 2/3 of Cr2–Cr2 at 4.80 Å and 2/3 of Cr1–Cr1 at 4.86 Å, −3.8; all of Cr1–Cr2 at 4.54 Å, 2/3 of Cr2–Cr2 at 4.80 Å and 1/3 of Cr1–Cr1 at 4.86 Å, −3.1; parallel, 0. With the full k-points, and relaxed only where that promised a gain, this state lies 5.3 meV per Cr below parallel spins. Relaxing this order promised next to no gain, so its structure is the one to which the parallel start relaxed. The list leaves out further states, from −2.5 up.", "Band gap (PBE): 1.83 eV, indirect, from the zone-boundary point k = (0.5, 0, 0.5) to the zone-boundary point k = (0, 0.5, 1). The least direct gap is 1.86 eV, at a point near k = (0, 0.28, 0.38). Here k is in the reciprocal axes of the conventional cell."]}, "run_times": {"this_calculation": ["The learned potential PET-OMat, first guess at the structure, which DFT may not use (34 atoms): 10 s on 4 vCPUs (AMD EPYC).", "VASP, PBE single point, 18 runs: from 61 s (34 atoms, 16 k-points, spin-polarised, light settings) to 20 min (68 atoms, 16 k-points, spin-polarised, light settings) on 32 vCPUs, summing to 1.8 h.", "The learned potential PET-OMat, finite-difference Hessian to precondition DFT's relaxation (34 atoms): 10 s on 4 vCPUs (AMD EPYC).", "VASP, PBE relaxation (34 atoms, 16 k-points, spin-polarised, 4 steps): 9.0 min on 32 vCPUs (AMD EPYC).", "VASP, PBE single point with band energies (34 atoms, 4×4×4 k-mesh, bands at 102 k-points, spin-polarised): 29 min on 32 vCPUs (AMD EPYC).", "Together these used 78 vCPU-hours."]}}